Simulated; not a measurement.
{"formula": "LuRh2", "space_group": "Fd-3m", "property": "relaxed structure and ground state", "method": {"name": "r²SCAN+D4", "program": "dft", "in_general": "The crystal is relaxed with density functional theory in a plane-wave PAW code, using r²SCAN+D4, with spin. That is r²SCAN, a meta-GGA functional, with the D4 correction for dispersion forces. DFT starts from a learned potential's guess (PET-MAD or PET-OMat) where that lies near the starting structure, and from the starting structure too where the guess goes far. A few collinear magnetic orders are tried wherever a moment survives, and the relaxation keeps the starting symmetry unless such an order lowers it. All this is at 0 K, for perfectly ordered crystals, without zero-point energy, spin–orbit coupling or a Hubbard U. D4 adds an attraction between pairs of atoms, whose strength goes by their elements, their numbers of neighbours and their estimated charges, and a term for triples. For many elements the pairs' strength can change abruptly with the number of neighbours, which put steps of up to 40 meV per atom in the energies of their measured crystals as we scaled the cells. Such steps turned up with Be, Na, Mg, K, Ca, Cr, Mn, Fe, Co, Ni, Rb, Sr, Tc, Ru, Pd, In, Sn, Cs, Ba, Eu, Re, Os, Tl and Pb, though seldom with some of them. Smaller ones, of up to about 7 meV per atom, also turned up with some of the other elements, most often Mo and W."}, "structure": {"origin_choice": 2, "cell": {"a": 7.393}, "sites": [["Lu", "8a", 0.125, 0.125, 0.125], ["Rh", "16d", 0.5, 0.5, 0.5]], "relaxed_in": "r²SCAN+D4", "starting_structure": "a measured one from the Crystallography Open Database", "before_relaxation": {"space_group": "Fd-3m", "origin_choice": 2, "cell": {"a": 7.416}, "sites": [["Lu", "8a", 0.125, 0.125, 0.125], ["Rh", "16d", 0.5, 0.5, 0.5]]}}, "values": {"volume_Å3_per_atom": 16.84, "density_g_per_cm3": 12.52, "formation_energy_eV_per_atom": -0.771, "band_gap_eV": 0.0, "magnetic_order": "none"}, "measured": ["Measured at an unlisted temperature: a = 7.416 Å (Transactions of the Metallurgical Society of AIME 236, 1509, 1966; COD 1537888). The relaxed volume is 0.9% smaller."], "notes_on_the_results": {"notes": ["Relaxed LuRh₂: space group Fd-3m, 6 atoms in the primitive cell, 16.84 Å³ per atom, 12.52 g/cm³", "Neighbours: Lu has 12 Rh at 3.07 Å and 4 Lu at 3.20 Å. Rh has 6 Rh at 2.61 Å and 6 Lu at 3.07 Å [icosahedron].", "Formation energy: −0.771 eV per atom, from hcp Lu (space group P6_3/mmc, ferromagnetic in r²SCAN+D4, unlike the real metal; the moments lower it by about 25 meV per atom) and fcc Rh (space group Fm-3m).", "Magnetism: no moments. No lower state came from starting with parallel spins.", "Band gap (r²SCAN+D4): none, so it is a metal. The density of states at the Fermi level, averaged over about 0.1 eV, is 0.50 per eV per atom."]}, "run_times": {"this_calculation": ["r²SCAN+D4 single point, 5 runs (6 atoms): from 3 s (7×7×7 k-mesh, light settings) to 6 s (1,024 k-points) on 4 vCPUs (AMD EPYC), summing to 23 s.", "r²SCAN+D4 relaxation (6 atoms, 7×7×7 k-mesh, 5 steps): 6 s on 4 vCPUs (AMD EPYC).", "r²SCAN+D4 single point with band energies (6 atoms, 432 k-points, bands at 83 k-points): 6 s on 4 vCPUs (AMD EPYC).", "Together these used 2.3 vCPU-minutes."]}}